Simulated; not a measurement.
{"material": "amorphous Si₃N₄", "defect": "P in place of N", "method": "These results are calculated by density functional theory, in the hybrid HSE06 unless a key names another functional. The film is modelled by 6 periodic cells, with no surface, which were chosen from 32 for a low energy, a wide gap and few dangling bonds. First learned NEP potentials quenched them from the melt at about 20 K/ps and a chosen density, with springs against gas molecules, and the learned PET-MAD-S 1.6 annealed those. r²SCAN then aged each by keeping whichever of over 100 local disturbances lowered it, and r²SCAN+rVV10 relaxed it to zero stress. Plain r²SCAN then relaxed its atoms once more. Each site is a random N atom of a cell. The film only relaxes about the defect, and isn't melted or annealed with it, so an impurity that was there during growth may be bonded otherwise. Our plane-wave PAW DFT code relaxed each charge at fixed volume and spin, first in r²SCAN (500 eV) from distorted starts and from the neighbouring charges' structures, and then in HSE06 (450 eV) from the best of those, at Γ. Spin–orbit coupling and zero-point motion are left out. Charged cells have Kumagai and Oba's correction, and vertical levels that of Gake et al., both in our own code, with the film's dielectric constants from perturbation theory in r²SCAN, at Γ in one to three of its cells.", "known_error": "In our tests, mostly on vacancies, H and main-group guests in oxides and nitrides, a site's thermodynamic level in HSE06 moved by 0.05 eV in VASP at the same structures (root mean square), by 0.2 in a cell four times as large, and by 0.2 with 60% more starts, which moved a mean of six sites by 0.1. Most hardly moved, and a few by 1 eV or more. Those starts moved HSE06's vertical levels by 0.4 eV, and formation energies in both HSE06 and r²SCAN by 0.2, apart from two sites in Si₃N₄. Where we compared them, HSE06's gaps of such cells lay from about 1.5 eV under measured ones (SiO₂ and AlN) to about 1 over (Nb₂O₅), so whether a level near an edge is in a real film's gap isn't settled.", "check_against_measurements": "We found no measured level of an identified defect in an amorphous nitride. In HSE06, eleven vertical levels in amorphous oxides were 0.9 eV from measured absorption, photoemission and detrapping energies (root mean square), which misses our bar of 0.6, though an absorption also has the attraction that these leave out. The error in a change was 1.2 eV, against 2.1 for predicting none. HSE06's thermodynamic levels in two silicate glasses failed against redox potentials in melts: under 80% of pairs were in order, and changes were worse than predicting none. A melt compensates each charge and these cells don't, and the errors follow the defect's charge, by about 1 eV for each unit.", "warnings": ["Some of these results are doubtful; see the notes after them."], "definitions": "A level is the Fermi level at which two relaxed charges are equal in energy, whatever barrier lies between them. A vertical level keeps the atoms of its first charge, and has no attraction between electron and hole. Each method's edges are its own highest filled and lowest empty levels of the same cell with nothing added. They can be tail states, and they and the film's own traps can lie on the miscoordinated atoms that a fast quench leaves. U is the level at which a charge gains an electron less that at which it loses one. It is given only at sites where every carrier is on or beside the defect, so its mean needn't be the difference of the mean levels. A carrier counts as spread if under about half of it lies in a sphere of 15 atoms' volume. So small a cell can't hold a shallow, hydrogen-like state. A state with no unpaired electron is spin-restricted. Each method has its own state of each charge, which is the lowest that it found, except that one with a spread carrier has to be 0.7 eV lower to count, and one with a carrier trapped elsewhere 0.5 eV. Charges that weren't tried can be lower, as the film itself can trap further carriers. A bond is any contact within 0.45 Å of the covalent radii's sum that no third atom bridges at over 80°. Formation energies have the Fermi level at the method's own valence edge, and exchange atoms with black P and N₂ molecules. They leave out what the glass itself gained, where undoing the defect shows a gain.", "charges_tried": ["+1", "0", "−1"], "sites": 6, "levels": [{"charges": "+1/0", "above_valence_edge_in_hse06_ev": {"mean": 1.09, "standard_deviation": 0.59, "sites": 6}, "below_conduction_edge_in_hse06_ev": {"mean": 3.12, "standard_deviation": 0.56, "sites": 6}, "above_valence_edge_by_site_in_hse06_ev": [1.84, 1.43, 0.44, 0.52, 0.75, 1.55], "above_valence_edge_where_all_carriers_are_on_or_beside_the_defect_in_hse06_ev": {"mean": 0.99, "standard_deviation": 0.61, "sites": 5}, "above_valence_edge_in_r2scan_ev": {"mean": 0.53, "standard_deviation": 0.54, "sites": 6}, "notes_on_hse06": ["At 1 of the 6 sites a carrier lies mainly on the film's atoms beyond the defect's first neighbours at charge +1, in a trap that the film has anyway or that the defect made."]}, {"charges": "0/−1", "above_valence_edge_in_hse06_ev": {"mean": 3.18, "standard_deviation": 0.26, "sites": 6}, "below_conduction_edge_in_hse06_ev": {"mean": 1.03, "standard_deviation": 0.2, "sites": 6}, "above_valence_edge_by_site_in_hse06_ev": [3.36, 3.57, 2.99, 2.85, 3.15, 3.17], "above_valence_edge_where_all_carriers_are_on_or_beside_the_defect_in_hse06_ev": {"mean": 3.26, "standard_deviation": 0.37, "sites": 3}, "above_valence_edge_in_r2scan_ev": {"mean": 2.49, "standard_deviation": 0.25, "sites": 6}, "notes_on_hse06": ["At 3 of the 6 sites a carrier lies mainly on the film's atoms beyond the defect's first neighbours at charge −1, in a trap that the film has anyway or that the defect made."]}], "vertical_levels": [{"from_charge": "+1", "to_charge": "0", "above_valence_edge_in_hse06_ev": {"mean": 1.81, "standard_deviation": 0.57, "sites": 5}, "below_conduction_edge_in_hse06_ev": {"mean": 2.46, "standard_deviation": 0.41, "sites": 5}, "above_valence_edge_by_site_in_hse06_ev": [2.6, 2.22, 1.39, 1.35, 1.47, null], "notes_on_hse06": ["At 1 of the 6 sites there is no value, as a carrier lay away from the defect, the orbital nearest the gap wasn't the defect's, the changed state wasn't found on it, or a calculation failed. The mean leaves such sites out."]}, {"from_charge": "0", "to_charge": "+1", "above_valence_edge_in_hse06_ev": {"mean": 0.35, "standard_deviation": 0.5, "sites": 3}, "below_conduction_edge_in_hse06_ev": {"mean": 3.8, "standard_deviation": 0.26, "sites": 3}, "above_valence_edge_by_site_in_hse06_ev": [0.93, null, null, null, 0.12, 0.0], "notes_on_hse06": ["At 3 of the 6 sites there is no value, as a carrier lay away from the defect, the orbital nearest the gap wasn't the defect's, the changed state wasn't found on it, or a calculation failed. The mean leaves such sites out."]}, {"from_charge": "−1", "to_charge": "0", "above_valence_edge_in_hse06_ev": {"mean": 1.37, "standard_deviation": 0.59, "sites": 3}, "below_conduction_edge_in_hse06_ev": {"mean": 2.99, "standard_deviation": 0.4, "sites": 3}, "above_valence_edge_by_site_in_hse06_ev": [1.64, 1.76, null, 0.69, null, null], "notes_on_hse06": ["At 3 of the 6 sites there is no value, as a carrier lay away from the defect, the orbital nearest the gap wasn't the defect's, the changed state wasn't found on it, or a calculation failed. The mean leaves such sites out."]}], "u_by_charge_in_hse06_ev": {"0": {"mean": 2.0, "standard_deviation": 0.42, "sites": 3}}, "states_in_hse06": [{"charge": "+1", "sites_by_where_its_carriers_lie": {"on or beside the defect": 5, "some trapped elsewhere in the film": 1}, "sites_where_it_is_the_lowest_of_the_charges_tried_somewhere_in_the_gap": 6, "sites_by_unpaired_electrons": {"1": 6}, "sites_by_element_with_most_spin": {"P": 5, "Si": 1}, "sites_with_a_new_bond_between_anions": {"N–P": 3}, "the_guests_spin_and_bonds_are_of": "the 5 of these sites with no carrier elsewhere", "spin_on_the_added_P_where_the_state_has_unpaired_electrons": {"mean": 0.52, "standard_deviation": 0.14, "sites": 5}, "bonds_of_the_added_P": {"Si": {"mean_number": 2.2, "mean_length_angstrom": 2.18}, "N": {"mean_number": 0.4, "mean_length_angstrom": 1.86}}, "formation_energy_in_r2scan_ev": {"mean": 3.24, "standard_deviation": 1.28, "sites": 6}}, {"charge": "0", "sites_where_it_is_the_lowest_of_the_charges_tried_somewhere_in_the_gap": 6, "sites_by_unpaired_electrons": {"0": 6}, "sites_with_a_new_bond_between_anions": {"N–P": 1}, "bonds_of_the_added_P": {"Si": {"mean_number": 2.8, "mean_length_angstrom": 2.19}, "N": {"mean_number": 0.2, "mean_length_angstrom": 1.91}}, "formation_energy_in_r2scan_ev": {"mean": 3.77, "standard_deviation": 0.84, "sites": 6}}, {"charge": "−1", "sites_by_where_its_carriers_lie": {"on or beside the defect": 3, "some trapped elsewhere in the film": 3}, "sites_where_it_is_the_lowest_of_the_charges_tried_somewhere_in_the_gap": 6, "sites_by_unpaired_electrons": {"1": 6}, "sites_by_element_with_most_spin": {"P": 3, "Si": 3}, "the_guests_spin_and_bonds_are_of": "the 3 of these sites with no carrier elsewhere", "spin_on_the_added_P_where_the_state_has_unpaired_electrons": {"mean": 0.58, "standard_deviation": 0.1, "sites": 3}, "bonds_of_the_added_P": {"Si": {"mean_number": 2.3, "mean_length_angstrom": 2.26}}, "formation_energy_in_r2scan_ev": {"mean": 6.26, "standard_deviation": 0.81, "sites": 6}}], "film": {"cells": 6, "atoms_in_a_cell": {"N": 64, "Si": 48}, "atoms_of_all_its_cells_by_number_of_bonds_in_r2scan": {"N": {"2": 9, "3": 355, "4": 20}, "Si": {"4": 277, "5": 11}}, "density_in_r2scan_rvv10_g_per_cm3": 3.07, "static_dielectric_constant_in_r2scan": 8.51, "electronic_dielectric_constant_in_r2scan": 4.21, "gap_in_hse06_ev": 4.21, "gap_in_r2scan_ev": 3.29, "cells_found_to_trap_one_hole_stably_with_nothing_added_in_hse06": "6 of 6", "level_of_that_hole_above_valence_edge_in_hse06_ev": {"mean": 0.37, "standard_deviation": 0.08, "sites": 6}, "cells_found_to_trap_one_electron_stably_with_nothing_added_in_hse06": "6 of 6", "level_of_that_electron_above_valence_edge_in_hse06_ev": {"mean": 3.05, "standard_deviation": 0.23, "sites": 6}}, "notes_on_the_results": {"warnings": ["In Si₃N₄, in both HSE06 and r²SCAN, a longer search lowered a few sites of defects in place of N by 2 eV or more, as the network rebonded about them, so these formation energies are the least settled."]}, "run_times": ["a batch of r²SCAN relaxations in our DFT code, 89 runs (112 atoms): 10 to 505 s each on 16 vCPUs (AMD EPYC, Intel Xeon).", "a batch of HSE06 relaxations in our DFT code, 31 runs (2 to 112 atoms): 13 to 460 s each on 16 vCPUs (AMD EPYC).", "a batch of HSE06 single points in our DFT code, 6 runs (112 atoms): 30 to 105 s each on 16 vCPUs (AMD EPYC)."]}